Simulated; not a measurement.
{"formula": "Fe2Co", "space_group": "P2_1/m", "property": "Bader charges", "method": {"name": "r²SCAN, with Bader's analysis of the density", "program": "our DFT code", "known_error": "In our tests on over 100 crystals, our DFT code's and VASP's mean charges of an element differed by 0.01 e in the median, and by about 0.3 e at most, in perchlorates, where our DFT code's match a calculation with all the electrons."}, "notes": ["Sites are numbered by element in the order of the structure's list, and are given only where an element's atoms differ by 0.05 e or more.", "A Bader charge is not an oxidation state: in a salt it's usually smaller, and in an alloy it also counts how the atoms share the space.", "Our own script averages the atoms' charges, and gives any maximum of the density on a bond between two like atoms of a non-metal or metalloid to those atoms.", "Electrons between the atoms, as in an electride, count as an atom's unless the density has a maximum there.", "The remaining notes are on the crystal's structure and ground state.", "r²SCAN puts the magnetic metals Cr, Fe and Co too low in energy beside many of their compounds, so one that has been made can seem unstable, most of all where that element is among its competing phases.", "r²SCAN can give a metal moments that are too large, or that the real one lacks, and can choose the wrong order."], "caution": "The crystal's structure or ground state is in some doubt; see the notes after the results.", "structure": {"cell": {"a": 2.464, "b": 4.004, "c": 6.965, "beta": 90.25}, "sites": [["Fe", "2e", -0.0076, 0.25, 0.2558], ["Fe", "2e", 0.6605, 0.25, 0.9163], ["Co", "2e", 0.3327, 0.25, 0.5843]], "relaxed_in": "r²SCAN", "starting_structure": "a calculated one from the Alexandria database"}, "values": {"mean_charges_e": {"Fe": 0.07, "Co": -0.13}, "charges_of_unlike_sites_e": {"Fe1": 0.1, "Fe2": 0.03}, "mean_basin_volumes_Å3": {"Fe": 11.4, "Co": 11.6}}, "ground_state": {"method": "r²SCAN", "program": "our DFT code", "energy_above_hull_meV_per_atom": 64, "magnetic_order": "ferromagnetic"}, "notes_on_the_results": {"notes": ["The remaining notes are on the crystal's structure and ground state.", "Another structure of this formula, one from Alexandria in space group Cmmm, lies 62 meV per atom below the crystal."]}, "run_times": {"this_property": ["Our DFT code, r²SCAN single point with Bader charges (6 atoms, 1,260 k-points, spin-polarised): 61 s on 16 vCPUs (Intel Xeon)."]}}